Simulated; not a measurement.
{"title": "On fluorinated monoclinic ZrO₂(-111), with 18.0 F per nm², one Zr atom takes 1 CH₃ in exchange for the surface's halide", "sort": "ligand exchange", "process": "A model of a step in thermal atomic layer etching. Materials and reagents are varied systematically, so this pair needn't be a known or workable etch.", "surface": "fluorinated monoclinic ZrO₂(-111), with 18.0 F per nm². The reacting atom is one of the top Zr atoms, chosen for its bonds to F. As prepared it has 5 F and 3 O as neighbours, of which 1 F is terminal. But the starting surface here is a rebuilt form that a search found, 0.85 eV below the prepared one in r²SCAN+rVV10, in which the Zr atom has already come out onto the surface, 6.4 Å from its site, and has 6 F as neighbours. An O and an F have also traded sites 8 Å from that atom, which gives 0.2 eV of that gain.", "notation": "Each energy is that of its equation's right side less the left, so it's negative where energy is released. What isn't in square brackets is a gas.", "series": [{"series": "On fluorides and fluorinated surfaces, a metal atom takes 1 CH₃ in exchange for the surface's halide", "what_changes": "the surface", "here": "fluorinated monoclinic ZrO₂(-111), with 18.0 F per nm²"}, {"series": "On fluorinated monoclinic ZrO₂(-111), with 18.0 F per nm², one Zr atom takes 1 of an anionic ligand in exchange for the surface's halide", "what_changes": "the ligand", "here": "CH₃"}, {"series": "On fluorinated monoclinic ZrO₂(-111), with 18.0 F per nm², one Zr atom takes one CH₃ after another", "what_changes": "their number", "here": 1}], "method": {"slab": "The slab was cut from the bulk crystal, with 3 trilayers, of which the lowest is held. Some of the top layer's O were each exchanged for two F, at places that were sought with the learned potential PET-MAD and ranked in r²SCAN+rVV10. That layer is an oxyfluoride, with about a quarter of the F below the surface. Its back has the same ending, which is held too. For this record DFT relaxed all but the 48 held atoms of the slab's 132 (Zr₃₆O₄₈F₄₈), in a periodic cell of 11.97 by 12.18 Å at 114° (1.33 nm²) that is 30 Å high.", "dft": "Plane-wave PAW DFT in our DFT code, with a cutoff of 570 eV (around which the plane waves fade out), the Γ point alone, Gaussian smearing of 0.02 eV and a dipole correction. Each gas is one molecule in a box, at the same cutoff. Structures were converged on r²SCAN+rVV10's own forces, to 0.03 eV/Å unless a doubt says otherwise, by our optimiser, in which a learned potential only chooses the next point. Each energy is then a single point with a search for lower electronic states, magnetic ones included. The values in HSE06-D3(BJ), rev-vdW-DF2, RPBE and ωB97M-V are such single points on r²SCAN+rVV10's structures, and not those methods' own minima or saddles. RPBE has no dispersion term, so can put a state that dispersion binds, as it does a large adsorbed molecule, far too high.", "search": "Each changed surface was searched with the potential PET-MAD-S 1.6, learned from r²SCAN without spin, with D3(BJ) added, in 432 to 768 relaxations from random starts, short hot dynamics, ligands placed anew and hops of anions. Only forms in which every ligand is whole and bonded to the reacting atom, and no other metal atom has moved by over 1.6 Å, were counted. Those counts include a deeper search, from new starts and with more moves of anions, for the starting surface, the surface with 1 CH₃ on its Zr atom and 1 F fewer and the surface without its Zr atom and 4 F. The prepared surface stays the start unless DFT puts another form over 0.1 eV lower. A further search began from a form of the state before that DFT had relaxed. The vacancy was also searched without the limit on moves, which found nothing over 0.1 eV below the given form. More starts were then made from these states' forms and their relatives' (with other ligands, or more or fewer, on this slab or a like one), and most were first relaxed and ranked with a second learned potential. Such a start led DFT to the given form of [the starting surface], [the surface with 1 CH₃ on its Zr atom and 1 F fewer] and [the surface without its Zr atom and 4 F]. This record's counts and times leave out that ranking, and the starts that weren't kept. Molecules' shapes and spins were searched with the learned potential OrbMol-v2. DFT relaxed the lowest one or few of each, and its own lowest is given. A lower form may exist."}, "known_errors": ["This sort missed our check against the temperatures at which chlorosilanes and TiCl₄ begin to etch fluoride powders, which tests only an order. Over 17 cases, the energy of an atom's whole removal from one flat face in r²SCAN+rVV10 put 28 of 38 like pairs (74%) in the measured order, where the mark was 75% and chance gives 50%. Those cases rest on seven slabs, and no other ligand or sort of surface was tested.", "A search with twice the effort and another seed led DFT to a form of one of the changed surfaces over 0.1 eV lower in 11 of 46 repeated cases (by up to 1.33 eV). Those repeats were made without any deeper search. On halides, slabs with 1.5 to 2.1 times the atoms changed 12 cases' energies by 0.076 eV on average (2.1% of their mean size), and by at most 0.22. VASP, on the same structures and where it found the same total moments, changed 26 cases' energies by 0.035 eV on average (1.3% of their mean size), and by at most 0.18. A finer k-mesh changed 24 cases' energies by 0.007 eV on average (0.2% of their mean size), and by at most 0.08.", "With two or more ligands on the atom, one search alone can miss a far lower form. ", "Molecules and crystals passed our check of the changes between like cases, against measured or tabulated enthalpies, which include the vibrations that these energies lack. r²SCAN+rVV10's mean errors, with their shares of the enthalpies' mean size, were 0.17 eV (5%) for 19 sublimations of halides, 0.10 eV (9%) for 13 gaseous dimers and adducts, 0.31 eV (33%) for 9 gas reactions that each exchange two to four F for Cl (half of it from InF₃ alone) and 0.33 eV (35%) for 4 reactions that form gaseous acetylacetonates. In the first two groups its values mostly lie above the enthalpies. On r²SCAN+rVV10's structures the four shares were 4, 8, 50 and 52% in HSE06-D3(BJ); 11, 10, 39 and 46% in rev-vdW-DF2; 43, 42, 41 and 53% in RPBE; 4, 5, 35 and 24% in ωB97M-V.", "Energies are electronic ones, extrapolated to no smearing, with no zero-point, thermal or entropy terms and no spin–orbit coupling. They hold for this slab and coverage, and the slab's size wasn't varied for this case.", "These are differences between minima. No barrier was calculated, nor any decomposition of the ligands, and each gas is the one written molecule, though some would condense or form larger ones."], "doubts": ["Some of these results are doubtful; see the notes after them."], "values": [{"quantity": "energy to take up the last ligand from its acid", "definition": "[the starting surface] + CH₄ → [the surface with 1 CH₃ on its Zr atom and 1 F fewer] + HF", "eV": {"r²SCAN+rVV10": 2.4, "HSE06-D3(BJ)": 2.33, "rev-vdW-DF2": 2.55, "RPBE": 3.36, "ωB97M-V": 2.32}, "agreement": "The 4 methods with dispersion agree on the sign, and span 0.23 eV, or 10% of r²SCAN+rVV10's value. RPBE, without dispersion, has the same sign as r²SCAN+rVV10."}, {"quantity": "energy for the atom to leave with its ligands", "definition": "[the surface with 1 CH₃ on its Zr atom and 1 F fewer] → [the surface without its Zr atom and 4 F] + ZrF₃(CH₃)", "eV": {"r²SCAN+rVV10": 2.64, "HSE06-D3(BJ)": 2.4, "rev-vdW-DF2": 1.88, "RPBE": -0.15, "ωB97M-V": 2.71}, "agreement": "The 4 methods with dispersion agree on the sign, and span 0.83 eV, or 31% of r²SCAN+rVV10's value. RPBE, without dispersion, has the opposite sign to r²SCAN+rVV10."}, {"quantity": "energy for the atom to leave as its plain halide", "definition": "[the starting surface] → [the surface without its Zr atom and 4 F] + ZrF₄", "eV": {"r²SCAN+rVV10": 2.66, "HSE06-D3(BJ)": 2.46, "rev-vdW-DF2": 2.09, "RPBE": 0.89, "ωB97M-V": 2.71}, "agreement": "The 4 methods with dispersion agree on the sign, and span 0.62 eV, or 23% of r²SCAN+rVV10's value. RPBE, without dispersion, has the same sign as r²SCAN+rVV10."}, {"quantity": "energy of the whole removal from this site", "definition": "[the starting surface] + CH₄ → [the surface without its Zr atom and 4 F] + ZrF₃(CH₃) + HF", "eV": {"r²SCAN+rVV10": 5.04, "HSE06-D3(BJ)": 4.72, "rev-vdW-DF2": 4.43, "RPBE": 3.21, "ωB97M-V": 5.04}, "agreement": "The 4 methods with dispersion agree on the sign, and span 0.61 eV, or 12% of r²SCAN+rVV10's value. RPBE, without dispersion, has the same sign as r²SCAN+rVV10."}], "notes": ["In the search for the surface with 1 CH₃ on its Zr atom and 1 F fewer, the learned potential met a form 0.11 eV below the given one, in which a ligand broke up or bonded to another atom than a metal's, and which DFT didn't calculate. That potential is unreliable where electrons pass to such a metal: it put a hydride on ZrF₄ 2.2 eV lower with its H moved to an F, which in r²SCAN+rVV10 is 2.7 eV higher.", "With 1 CH₃, 1 of the surface's own O has changed site. That state's energy includes this, on which the methods can differ much.", "With 1 CH₃, the Zr atom has moved 6.4 Å from its place in the rebuilt surface."], "states": {"about": "All of these are r²SCAN+rVV10's, unless a key names another method. An atom's number is its place in the cell, and a bonded neighbour is any atom within about 1.3 times the sum of the covalent radii. A slab's gap and edges are those of the whole thin slab at its k-points, surface states and underside included, so they aren't the material's own. Where a molecule has no bound empty level, its LUMO is a state of its box. The dipole is the whole cell's, and is positive where its positive end is on top. Numbers differ from state to state. Positions are those of the reacting atom, its ligands and their bonded neighbours, or of the atoms around a vacancy, with the vacuum along +z.", "each": [{"state": "the starting surface", "formula": "Zr₃₆O₄₈F₄₈", "other_starts_relaxed_by_dft_lie_higher_by_eV": [0.19, 0.33, 0.33, 0.37, 0.37, 0.43, 0.43, 0.85], "bonded_neighbours_Å": {"Zr112": "F128 1.89, F131 1.89, F95 1.90, F124 2.22, F130 2.22, F127 2.24"}, "bonds_that_tie_it_to_the_surface_Å": {"Zr112": [2.22, 2.22, 2.24]}, "bader_charges_e": {"Zr112": 2.82}, "gap_eV": {"r²SCAN+rVV10": 4.6, "HSE06-D3(BJ)": 5.74}, "band_edges_from_the_vacuum_eV": {"r²SCAN+rVV10": {"highest_filled": -9.79, "lowest_empty": -5.18}, "HSE06-D3(BJ)": {"highest_filled": -10.65, "lowest_empty": -4.91}}, "dipole_e_Å": -0.2, "positions_Å": "F95 0.27 -3.77 18.82; Zr112 -0.48 -2.16 18.16; F124 -1.20 -0.70 16.65; F127 0.88 -2.41 16.40; F128 -1.99 -1.82 19.26; F130 -1.85 -3.40 16.92; F131 0.73 -0.84 18.77"}, {"state": "the surface with 1 CH₃ on its Zr atom and 1 F fewer", "formula": "Zr₃₆CH₃O₄₈F₄₇", "other_starts_relaxed_by_dft_lie_higher_by_eV": [0.14, 0.24, 0.28, 0.28, 0.33, 0.82, 0.82], "bonded_neighbours_Å": {"Zr112": "F101 1.88, F131 2.13, F128 2.13, F125 2.20, F121 2.23, C132 2.19, O109 2.65"}, "bonds_that_tie_it_to_the_surface_Å": {"Zr112": [2.13, 2.13, 2.2, 2.23, 2.65]}, "ligands'_bonds_to_metal_atoms_Å": ["CH₃: C132–Zr112 2.19"], "rise_from_its_starting_place_Å": -0.68, "bader_charges_e": {"Zr112": 2.63, "C132": -0.47, "sum over the ligands": -0.43}, "gap_eV": {"r²SCAN+rVV10": 2.39, "HSE06-D3(BJ)": 3.32}, "band_edges_from_the_vacuum_eV": {"r²SCAN+rVV10": {"highest_filled": -7.34, "lowest_empty": -4.95}, "HSE06-D3(BJ)": {"highest_filled": -8.02, "lowest_empty": -4.7}}, "dipole_e_Å": -0.07, "positions_Å": "F101 -5.25 0.30 18.75; O109 -6.21 1.47 14.90; Zr112 -5.62 1.64 17.48; F121 -4.33 3.07 16.35; F125 -7.01 3.17 16.71; F128 -4.10 0.73 16.29; F131 -7.34 0.46 17.05; C132 -5.40 3.12 19.07; H133 -5.46 4.15 18.72; H134 -4.44 2.97 19.59; H135 -6.20 2.95 19.80"}, {"state": "CH₄", "formula": "CH₄", "bonded_neighbours_Å": {"H1": "C2 1.09"}, "bader_charges_e": {"H1": -0.01, "C2": 0.02}}, {"state": "HF", "formula": "HF", "bonded_neighbours_Å": {"H1": "F2 0.92"}, "bader_charges_e": {"H1": 0.72, "F2": -0.72}}, {"state": "the surface without its Zr atom and 4 F", "formula": "Zr₃₅O₄₈F₄₄", "other_starts_relaxed_by_dft_lie_higher_by_eV": [0.06, 0.09, 0.1, 0.12, 0.15, 1.17, 1.21, 1.3, 1.33, 1.37], "bonded_neighbours_Å": {"F123": "Zr105 1.89", "F126": "Zr111 1.89", "F121": "Zr102 1.89", "Zr105": "F123 1.89, F99 2.23, O92 2.12, O109 2.15, O89 2.19, O86 2.23, O79 2.25", "F124": "Zr106 1.90", "Zr112": "F127 1.88, F117 2.12, F100 2.24, F114 2.41, O85 2.06, O109 2.15, O89 2.16", "Zr106": "F124 1.90, F119 2.19, O88 2.11, O108 2.13, O85 2.16, O91 2.25, O80 2.30"}, "gap_eV": {"r²SCAN+rVV10": 4.55, "HSE06-D3(BJ)": 5.69}, "dipole_e_Å": 0.01, "positions_Å": "Zr105 8.45 9.46 14.56; Zr106 14.61 13.20 14.60; Zr112 11.37 10.92 15.24; F121 5.50 10.90 16.69; F123 8.24 9.57 16.44; F124 14.81 12.93 16.47; F126 4.81 7.33 17.01"}, {"state": "ZrF₃(CH₃)", "formula": "ZrCH₃F₃", "bonded_neighbours_Å": {"Zr1": "F4 1.90, F3 1.90, F2 1.90, C5 2.21"}, "bader_charges_e": {"Zr1": 2.6, "F2": -0.7, "F3": -0.7, "F4": -0.7, "C5": -0.53}, "homo_lumo_gap_eV": {"r²SCAN+rVV10": 5.3, "HSE06-D3(BJ)": 6.34}, "positions_Å": "Zr1 8.90 8.37 7.95; F2 8.98 9.43 9.53; F3 9.47 6.58 8.26; F4 9.82 9.17 6.50; C5 6.78 8.26 7.36; H6 6.17 7.81 8.16; H7 6.38 9.25 7.15; H8 6.65 7.65 6.46"}, {"state": "ZrF₄", "formula": "ZrF₄", "bonded_neighbours_Å": {"Zr1": "F5 1.90, F3 1.90, F2 1.90, F4 1.90"}, "bader_charges_e": {"Zr1": 2.75, "F5": -0.69}}]}, "notes_on_the_results": {"doubts": ["In the surface with 1 CH₃ on its Zr atom and 1 F fewer, 4 atoms that lay over 6 Å from the site have moved by over 0.9 Å, so its energy includes a wider rearrangement, and may depend on the cell."]}, "run_times": ["r²SCAN+rVV10 relaxation in our DFT code, with the learned potential PET-MAD choosing the steps, 38 runs (127 to 135 atoms): 41 to 286 s each on 16 vCPUs (AMD EPYC, AMD EPYC 9755, Intel Xeon).", "r²SCAN+rVV10 single point in our DFT code, with a search for lower electronic states, 38 runs (127 to 135 atoms): 79 to 422 s each on 16 vCPUs (AMD EPYC, AMD EPYC 9755, Intel Xeon).", "search for low forms with the learned potential PET-MAD and D3(BJ), 9 runs (127 to 135 atoms): 1,119 to 5,855 s each on 16 vCPUs (AMD EPYC, Intel Xeon).", "search for low forms with the learned potential PET-MAD and D3(BJ), 2 runs (132 atoms): 2,909 to 4,368 s each on 32 vCPUs (AMD EPYC, Intel Xeon).", "rev-vdW-DF2 single point in our DFT code, with a search for lower electronic states, 4 runs (127 to 135 atoms): 92 to 187 s each on 16 vCPUs (AMD EPYC 9755).", "RPBE single point in our DFT code, with a search for lower electronic states, 4 runs (127 to 135 atoms): 79 to 182 s each on 16 vCPUs (AMD EPYC 9755).", "HSE06-D3(BJ) single point in our DFT code, with a search for lower electronic states, 4 runs (127 to 135 atoms): 18 to 29 s each on one H100.", "ωB97M-V single point in our DFT code, with a search for lower electronic states, 4 runs (127 to 135 atoms): 46 to 68 s each on one H100.", "search for a molecule's low forms with the learned potential OrbMol-v2, 4 runs (2 to 8 atoms): 12 to 18 s each on 8 vCPUs (AMD EPYC, Intel Xeon).", "r²SCAN+rVV10 relaxation of a molecule in our DFT code, with the learned potential OrbMol-v2 choosing the steps, 4 runs (2 to 8 atoms): 12 to 30 s each on 16 vCPUs (AMD EPYC).", "r²SCAN+rVV10 single point of a molecule in our DFT code, with a search for lower electronic states, 4 runs (2 to 8 atoms): 32 to 79 s each on 8 vCPUs (AMD EPYC).", "rev-vdW-DF2 single point of a molecule in our DFT code, with a search for lower electronic states, 4 runs (2 to 8 atoms): 18 to 47 s each on 8 vCPUs (AMD EPYC).", "RPBE single point of a molecule in our DFT code, with a search for lower electronic states, 4 runs (2 to 8 atoms): 9 to 28 s each on 8 vCPUs (AMD EPYC).", "HSE06-D3(BJ) single point of a molecule in our DFT code, with a search for lower electronic states, 2 runs (2 to 5 atoms): 19 to 21 s each on 8 vCPUs (AMD EPYC).", "ωB97M-V single point of a molecule in our DFT code, with a search for lower electronic states, 2 runs (2 to 5 atoms): 66 to 72 s each on 8 vCPUs (AMD EPYC).", "HSE06-D3(BJ) single point of a molecule in our DFT code, with a search for lower electronic states, 2 runs (5 to 8 atoms): 11 to 12 s each on one H200.", "ωB97M-V single point of a molecule in our DFT code, with a search for lower electronic states (8 atoms): 16 s on one H100.", "ωB97M-V single point of a molecule in our DFT code, with a search for lower electronic states (5 atoms): 14 s on one H200."]}